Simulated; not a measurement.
{"formula": "ZnSb", "space_group": "Pbca", "property": "the elastic constants, and the bulk, shear and Young's moduli, in a hybrid", "method": {"name": "small strains in a hybrid, starting from the crystal as relaxed in r²SCAN0", "program": "dft", "run_in": "r²SCAN0", "as_run": ["The DFT code strained the relaxed crystal in r²SCAN0. Its stresses are corrected for a coarse k-mesh by runs of r²SCAN."], "in_general": "The crystal is strained slightly along each independent direction, in the hybrid that relaxed it and its own magnetic order. Each cell's atoms are relaxed on a coarse k-mesh, and r²SCAN's change of stress on a fine one corrects for that, except in a magnetic or correlated insulator, or where a strain nearly closes r²SCAN's gap. The moduli are Hill's means at 0 K. The DFT code relaxes the crystal and each strained cell's atoms, and gives the stresses. Our own scripts combine them and fit the constants."}, "notes": ["The DFT code strained the relaxed crystal in r²SCAN0. Its stresses are corrected for a coarse k-mesh by runs of r²SCAN."], "structure": {"cell": {"a": 6.182, "b": 7.736, "c": 8.132}, "sites": [["Zn", "8c", 0.0374, 0.1063, 0.1282], ["Sb", "8c", 0.1411, 0.5818, 0.8924]], "relaxed_in": "r²SCAN0", "starting_structure": "a measured one from the Crystallography Open Database"}, "values": {"bulk_modulus_in_GPa": 59, "shear_modulus_in_GPa": 38, "Young's_modulus_in_GPa": 95}, "notes_on_the_results": {"notes": ["Elastic constants in GPa (atoms relaxed under strains of about 1%, x along a and y in the plane of a and b): C₁₁ = 109, C₁₂ = 34.3, C₁₃ = 33.4, C₂₂ = 119, C₂₃ = 29.4, C₃₃ = 106, C₄₄ = 25.4, C₅₅ = 51.8, C₆₆ = 41.6.", "A polycrystal, by Hill's mean: bulk modulus 58.6 GPa, shear modulus 38.5 GPa, Young's modulus 94.7 GPa, Poisson's ratio 0.23.", "Held at the hybrid's lattice and not its own, and with its atoms relaxed, r²SCAN gives a bulk modulus of 56.9 GPa and a shear modulus of 35.5 GPa."]}, "run_times": {"this_calculation": ["r²SCAN relaxation in a fixed cell for the elastic constants, 7 runs (16 atoms, 160 k-points): from 50 s to 4.6 min (both of those: 6 steps) on 16 vCPUs, summing to 13 min.", "r²SCAN0 relaxation in a fixed cell for the elastic constants, 6 runs (16 atoms, 16 k-points): from 4.9 min to 17 min (both of those: 5 steps) on 16 vCPUs, summing to 49 min.", "r²SCAN single point for the elastic constants, 6 runs (16 atoms, 16 k-points): 9 to 10 s each on 4 vCPUs (AMD EPYC), summing to 56 s.", "r²SCAN single point for the elastic constants, 6 runs (16 atoms, 160 k-points): 12 to 18 s each on 16 vCPUs, summing to 90 s.", "Together these used 17 vCPU-hours."]}}